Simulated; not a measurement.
{"formula": "Ti2VCu", "space_group": "P4/mmm", "property": "electric field gradients and quadrupole couplings", "method": {"name": "r²SCAN", "program": "dft", "known_error": "In our tests on 74 crystals, none a known magnet or with a U, 83 quadrupole couplings lay typically 10% from the measured ones, but small ones can be far off, and in four salts with nearly degenerate d orbitals Fe's Mössbauer splittings were mostly 1.6 to 3 times too large."}, "notes": ["The gradients are for atoms at rest. Vzz is the tensor's principal value of largest size. A coupling is the size of eQVzz/h, for the isotope's tabulated quadrupole moment Q (Stone, IAEA, INDC(NDS)-0833, 2021).", "The remaining notes are on the crystal's structure and ground state.", "A non-collinear magnetic order, of which none was calculated, may be lower.", "r²SCAN can give a metal moments that are too large, or that the real one lacks, and can choose the wrong order."], "caution": "Some of these results are doubtful; see the notes after them.", "values": {"sites": {"Ti": {"Vzz_1e21_V_per_m2": 0.96, "asymmetry": 0.48, "isotope": "49Ti", "quadrupole_coupling_size_MHz": 5.76, "highest_NQR_line_MHz": 1.2}, "V": {"Vzz_1e21_V_per_m2": 2.98, "asymmetry": 0.0, "isotope": "51V", "quadrupole_coupling_size_MHz": 3.74, "highest_NQR_line_MHz": 0.802}, "Cu": {"Vzz_1e21_V_per_m2": -2.58, "asymmetry": 0.0, "Vzz_axis": "along c", "isotope": "63Cu", "quadrupole_coupling_size_MHz": 13.7, "highest_NQR_line_MHz": 6.85}}}, "structure": {"cell": {"a": 3.163, "c": 6.044}, "sites": [["Ti", "2g", 0, 0, 0.2573], ["V", "1c", 0.5, 0.5, 0], ["Cu", "1d", 0.5, 0.5, 0.5]], "relaxed_in": "r²SCAN", "starting_structure": "a calculated one from the Alexandria database"}, "ground_state": {"method": "r²SCAN", "program": "dft", "energy_above_hull_meV_per_atom": 38, "magnetic_order": "ferrimagnetic", "kind_of_order_is_decided_in_this_method": false}, "notes_on_the_results": {"notes": ["By Löwdin's projections, Cu's d orbitals hold 9.64 electrons, and dxy + dx²−y² − (dxz + dyz)/2 − dz² is +0.01, with z along the axis of Vzz. These counts move charge from anions to cations, so they compare only between sites with like neighbours, and to about 0.03 electron. A positive imbalance makes Vzz more positive, but uneven p orbitals, which aren't counted, often outweigh it.", "At Ti and V, a coarser mesh of k-points may change the gradient by up to a quarter, or by 0.04 × 10²¹ V/m² where it is small.", "The gradients are those of the magnetic state, whose order, uneven filling of the orbitals or slight distortion can give a site a gradient or an asymmetry that the structure's symmetry forbids. Where it makes a site's atoms differ, the largest is given. Vzz runs from −2.58 to −2.00 at Cu and from +2.79 to +2.98 at V. An NQR line leaves out the hyperfine field of that order, which would split it.", "The remaining notes are on the crystal's structure and ground state.", "The magnetic order is undecided, since the lowest states are too close to rank with confidence.", "Against the structure on which the magnetic orders were first compared, the lowest one's relaxation strains the crystal by up to 1.3% and shifts atoms by up to 0.05 Å."]}, "run_times": {"this_property": ["r²SCAN single point with electric field gradients, 2 runs (8 atoms, spin-polarised): 51 s (1,536 k-points) and 91 s (3,240 k-points) on 16 vCPUs (AMD EPYC).", "r²SCAN single point (8 atoms, 1,944 k-points, spin-polarised): 86 s on 16 vCPUs (AMD EPYC).", "Together these used 61 vCPU-minutes."]}}